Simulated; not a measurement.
{"formula": "AgPSe3F6", "space_group": "C2/m", "property": "Seebeck coefficient against doping and temperature", "of": {"carriers": "holes"}, "method": {"name": "Boltzmann equation at a constant relaxation time, on r²SCAN's bands with spin–orbit coupling and without rVV10", "program": "The DFT code and BoltzTraP2 26.3.1", "known_error": "In our only tests with gaps over 1 eV in r²SCAN, on three oxides and TiCoSb, whose gaps reach 2.2 eV, it fell short of all 14 measured coefficients, typically by a third."}, "notes": ["Each mass is that of one parabolic band with as many holes and the same conductivity or Seebeck coefficient.", "The values without an axis are for grains of all orientations side by side. In so low a symmetry the axes are the conductivity's principal ones, which are found anew at each doping and temperature.", "While one sign of carrier conducts, the coefficient depends on how the relaxation time changes with energy, and not on its length. The second set of values has scattering in proportion to the density of states, which in doped crystals missed measurements by more, nearly always falling short, and sometimes had the wrong sign.", "Doping only moves the Fermi level in the static crystal's bands, which is crude at 10²¹ per cm³. Phonon drag and polarons are left out, and whether the crystal can be so doped or so heated isn't calculated.", "The remaining notes are on the crystal's structure and ground state.", "r²SCAN+rVV10 puts Cu's and Ag's filled d levels too high, so such a compound's gap is typically 1 to 2 eV too narrow, and can close."], "caution": "Some of these results are doubtful; see the notes after them.", "values": {"net_doping_per_cm3": [1e+18, 1e+19, 1e+20, 1e+21], "seebeck_coefficient_microvolt_per_K": {"300 K": [655, 457, 266, 106], "600 K": [754, 556, 360, 175], "900 K": [797, 599, 401, 206]}, "seebeck_coefficient_with_scattering_by_density_of_states_microvolt_per_K": {"300 K": [578, 380, 194, 81], "600 K": [706, 508, 314, 151], "900 K": [770, 572, 376, 193]}, "seebeck_coefficient_by_axis_microvolt_per_K": {"best conducting": {"300 K": [670, 472, 280, 109], "600 K": [753, 555, 358, 170], "900 K": [796, 598, 400, 210]}, "second": {"300 K": [649, 451, 259, 116], "600 K": [779, 581, 385, 203], "900 K": [813, 614, 415, 209]}, "third": {"300 K": [601, 403, 210, 48], "600 K": [678, 480, 282, 91], "900 K": [714, 516, 317, 119]}}, "conductivity_over_relaxation_time_1e18_per_ohm_m_s": {"300 K": [0.0077, 0.077, 0.74, 5.9], "600 K": [0.0062, 0.062, 0.62, 5.7], "900 K": [0.0058, 0.058, 0.58, 5.6]}, "conductivity_over_relaxation_time_by_axis_1e18_per_ohm_m_s": {"best conducting": {"300 K": [0.014, 0.14, 1.4, 12], "600 K": [0.012, 0.12, 1.2, 11], "900 K": [0.011, 0.11, 1.1, 11]}, "second": {"300 K": [0.0062, 0.062, 0.59, 4.2], "600 K": [0.0053, 0.053, 0.53, 5.2], "900 K": [0.0055, 0.055, 0.55, 5.4]}, "third": {"300 K": [0.0031, 0.031, 0.28, 1.3], "600 K": [0.0015, 0.015, 0.14, 0.93], "900 K": [0.00095, 0.0094, 0.091, 0.68]}}, "undoped_seebeck_coefficient_microvolt_per_K": {"900 K": 200}, "undoped_seebeck_coefficient_with_scattering_by_density_of_states_microvolt_per_K": {"900 K": -21}, "undoped_seebeck_coefficient_by_axis_microvolt_per_K": {"best conducting": {"900 K": 705}, "second": {"900 K": 253}, "third": {"900 K": -886}}, "undoped_conductivity_over_relaxation_time_1e18_per_ohm_m_s": {"900 K": 2.8e-05}, "undoped_conductivity_over_relaxation_time_by_axis_1e18_per_ohm_m_s": {"best conducting": {"900 K": 3.8e-05}, "second": {"900 K": 2.9e-05}, "third": {"900 K": 1.9e-05}}, "undoped_carriers_of_each_sign_per_cm3": {"900 K": 2800000000000000.0}, "fermi_level_below_the_valence_band_top_eV": {"300 K": [-0.13, -0.07, -0.01, 0.08], "600 K": [-0.33, -0.21, -0.09, 0.06], "900 K": [-0.54, -0.36, -0.18, 0.02]}, "conductivity_mass_in_electron_masses": {"300 K": [3.6, 3.7, 3.8, 4.8], "600 K": [4.5, 4.5, 4.6, 4.9], "900 K": [4.9, 4.9, 4.9, 5.1]}, "seebeck_mass_in_electron_masses": {"300 K": [3.5, 3.5, 3.6, 3.9], "600 K": [3.8, 3.8, 3.8, 3.9], "900 K": [3.5, 3.5, 3.5, 3.4]}, "highest_power_factor_over_relaxation_time_1e10_W_per_m_K2_s": {"300 K": 7.1, "600 K": 18, "900 K": 24}, "doping_at_that_power_factor_per_cm3": {"300 K": 5e+20, "600 K": 1e+21, "900 K": 1e+21}, "seebeck_coefficient_at_that_power_factor_microvolt_per_K": {"300 K": 153, "600 K": 175, "900 K": 206}, "gap_of_these_bands_eV": 1.99}, "structure": {"cell": {"a": 9.12, "b": 14.972, "c": 5.209, "beta": 92.09}, "sites": [["Ag", "2a", 0, 0, 0], ["Ag", "2d", 0, 0.5, 0.5], ["P", "4g", 0, 0.3265, 0], ["Se", "4i", 0.2245, 0, 0.6209], ["Se", "8j", 0.1118, 0.1215, 0.3958], ["F", "8j", 0.0899, 0.3288, 0.2727], ["F", "8j", 0.1073, 0.2513, 0.8945], ["F", "8j", 0.1088, 0.4046, 0.8962]], "relaxed_in": "r²SCAN+rVV10", "starting_structure": "a guess, made by putting other elements into another crystal's structure, and relaxing or resizing it with learned potentials"}, "ground_state": {"method": "r²SCAN+rVV10", "program": "dft", "energy_above_hull_meV_per_atom": 0, "magnetic_order": "none"}, "notes_on_the_results": {"notes": ["The bands have a gap of 1.99 eV, against a gap of 2.02 eV without spin–orbit coupling.", "Within 0.3 eV of their top, the valence bands have maxima at the zone-boundary point k = (0, 1, 0) (one valley) and at the zone-boundary point k = (0, 1, 0) (one valley, 0.12 eV lower). Here k is in the reciprocal axes of the conventional cell. Valleys with a barrier of under 15 meV between them count as one. Where two bands cross, the interpolation can make the crossing look like a valley.", "The sums count the calculated bands' states within 1.2 eV of the band edges, with BoltzTraP2's limit on the Fermi function's argument (fd._FD_XMAX) set to 60. For the second set, our script finds the mean squared velocity at each energy in bins of 0.005 meV, on up to eight randomly shifted k-meshes.", "BoltzTraP2 interpolated the bands from 128 k-points that symmetry leaves distinct, and misses further points near the edges by about 1 meV. As a check, the sums were repeated with those further points in the interpolation, with other random shifts. That changes the given tables of Seebeck coefficients and conductivities by 2% or less, with a coefficient's size taken as at least 86 μV/K and at most 500.", "The undoped values hang on the gap, and the coefficient above all on the assumption that electrons and holes have the same relaxation time. At 900 K the two sets disagree even in its sign, so the bands alone don't settle it. At 900 K they hold only for a perfect crystal, since a real one's defects can outnumber so few carriers. At 300 and 600 K so few carriers cross the gap that they aren't given.", "The highest power factor is sought among the dopings of 10¹⁷ to 10²¹ per cm³ that give the coefficient the carriers' own sign, and leave the Fermi level within 0.5 eV of the gap. At 600 and 900 K it is still rising at one of those limits."]}, "run_times": {"this_property": ["r²SCAN single point (22 atoms, 36 k-points): 15 s on 4 vCPUs (AMD EPYC).", "r²SCAN single point (22 atoms, 120 k-points): 11 s on 16 vCPUs (AMD EPYC).", "r²SCAN single point with band energies (22 atoms, 36 k-points, bands at 64 k-points): 14 s on 16 vCPUs (AMD EPYC).", "r²SCAN single point with band energies, 2 runs (22 atoms, 36 k-points): 16 s (bands at 6 k-points) and 23 s (bands at 10 k-points) on 4 vCPUs (AMD EPYC).", "r²SCAN+SOC single point with band energies, 2 runs (22 atoms, 36 k-points): 53 s (bands at 39 k-points) and 1.7 min (bands at 121 k-points) on 16 vCPUs (Intel Xeon).", "BoltzTraP2, band interpolation and Boltzmann transport, 2 runs (22 atoms, 11 bands): 13 s (160 irreducible k-points) and 16 s (128 irreducible k-points) on 4 vCPUs (AMD EPYC).", "BoltzTraP2, band interpolation and search for valleys (22 atoms, 11 bands, 128 irreducible k-points): 2 s on 4 vCPUs (Intel Xeon).", "Together these used 54 vCPU-minutes."]}}